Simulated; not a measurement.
{"formula": "PtTe2", "space_group": "P6_3mc", "property": "electric field gradients and quadrupole couplings", "method": {"name": "r²SCAN+rVV10", "program": "dft", "known_error": "These runs use's own PAW data, which differ from the ground state's."}, "notes": ["The gradients are for atoms at rest. Vzz is the tensor's principal value of largest size. A site's number counts its element's sites in the structure's order.", "Spin–orbit coupling is left out, which can move the gradients at and beside Pt and Te. In our tests it moved some heavy elements' by next to nothing, and Bi's in Bi₂Se₃ by over half.", "We haven't compared a gradient at Pt with measurement, so the known error doesn't cover it."], "caution": "Some of these results are doubtful; see the notes after them.", "structure": {"cell": {"a": 3.996, "c": 11.471}, "sites": [["Pt", "2b", "1/3", "2/3", 0], ["Te", "2a", 0, 0, 0.1213], ["Te", "2b", "1/3", "2/3", 0.3795]], "relaxed_in": "r²SCAN+rVV10", "starting_structure": "a calculated one from the Open Quantum Materials Database"}, "values": {"sites": {"Pt": {"Vzz_1e21_V_per_m2": 8.82, "asymmetry": 0.0, "Vzz_axis": "along c"}, "Te1": {"Vzz_1e21_V_per_m2": -3.02, "asymmetry": 0.03}, "Te2": {"Vzz_1e21_V_per_m2": -5.27, "asymmetry": 0.01}}}, "ground_state": {"method": "r²SCAN+rVV10", "program": "dft", "energy_above_hull_meV_per_atom": 13, "magnetic_order": "none"}, "notes_on_the_results": {"notes": ["By Löwdin's projections in the DFT code, Pt's d orbitals hold 8.90 electrons, and dxy + dx²−y² − (dxz + dyz)/2 − dz² is −0.03, with z along the axis of Vzz. These counts move charge from anions to cations, so they compare only between sites with like neighbours, and to about 0.03 electron. A positive imbalance makes Vzz more positive, but uneven p orbitals, which aren't counted, often outweigh it.", "The gradient at Pt is what is left of large parts that cancel.", "At Te1 and Te2, a coarser mesh of k-points may change the gradient by up to a quarter, or by 0.04 × 10²¹ V/m² where it is small.", "The remaining notes are on the crystal's structure and ground state.", "The crystal's relaxation began in space group Cmc2_1 with 6 atoms in the primitive cell, and ended within 0.03 Å of the higher symmetry of space group P6_3mc.", "The crystal lies 13 meV per atom above another structure of this formula, a measured one (COD 1537197) in space group P-3m1."]}, "run_times": {"this_property": ["r²SCAN+rVV10 single point with electric field gradients (6 atoms, 2,700 k-points): 54 s on 4 vCPUs (AMD EPYC).", "r²SCAN+rVV10 single point with electric field gradients on a coarser k-mesh as a check (6 atoms, 1,280 k-points): 2.1 min on 4 vCPUs (Intel Xeon).", "r²SCAN+rVV10 single point (6 atoms, 600 k-points): 29 s on 16 vCPUs (AMD EPYC).", "Together these used 20 vCPU-minutes."]}}